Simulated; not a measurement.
{"material": "amorphous As₂₆In₁₇Se₅₇", "nominal_atomic_percent": {"As": 26.0, "In": 17.0, "Se": 57.0}, "how_its_cells_were_made": "A learned potential (a NEP) cooled 6 melts of about 100 atoms (starting temperature 1200 K) at 0.7 K/ps, under 0.3 GPa, and another, PET-MAD, annealed them. VASP, in r²SCAN+rVV10 without spin, then relaxed each glass's atoms and volume at 0 K. The melts were cooled under a load, which was chosen to bring six trial glasses near their measured densities. So fast a quench leaves more disorder than a real glass has, and the composition may really crystallise or unmix.", "cell": "Number 3 of 6. One cell's values scatter about the glass's.", "atoms_in_the_cell": {"As": 25, "In": 17, "Se": 56}, "structure": {"method": "A learned potential's quench, last relaxed in r²SCAN+rVV10 by our DFT code.", "cubic_cell_side_angstrom": 14.047, "positions_angstrom": {"As": [[3.71, 0.18, 1.34], [12.32, 10.02, 12.02], [8.62, 2.37, 10.05], [10.53, 12.89, 7.9], [9.51, 7.85, 2.61], [11.8, 1.88, 2.79], [4.1, 0.76, 3.76], [10.86, 11.74, 0.81], [8.97, 12.72, 13.46], [11.97, 4.54, 5.51], [10.24, 8.56, 9.44], [7.53, 4.93, 3.6], [7.84, 11.14, 3.07], [12.82, 2.35, 13.16], [10.82, 4.83, 0.31], [12.35, 4.22, 2.2], [2.27, 8.32, 3.05], [1.16, 9.73, 9.54], [2.14, 2.92, 12.03], [7.02, 11.16, 13.5], [0.43, 8.59, 4.86], [3.4, 11.88, 13.42], [2.38, 6.3, 13.84], [7.24, 13.12, 9.12], [8.7, 2.14, 0.98]], "In": [[4.4, 11.05, 9.36], [6.53, 8.22, 5.06], [12.78, 1.81, 7.73], [1.13, 4.68, 7.51], [5.56, 12.08, 5.62], [7.28, 9.81, 11.28], [14.0, 12.44, 6.69], [7.32, 5.74, 9.79], [4.44, 4.37, 5.37], [3.41, 9.3, 12.91], [13.25, 7.98, 1.25], [5.69, 3.06, 12.93], [13.66, 13.11, 10.23], [11.63, 5.01, 9.1], [3.69, 7.37, 7.72], [4.28, 3.9, 9.54], [1.82, 11.96, 3.02]], "Se": [[3.28, 2.94, 7.33], [13.94, 3.11, 5.57], [4.42, 9.87, 4.91], [8.96, 6.87, 4.77], [10.57, 3.36, 7.13], [13.87, 11.01, 4.52], [1.32, 6.3, 2.08], [8.68, 7.62, 11.11], [7.35, 10.72, 8.77], [6.95, 3.68, 5.52], [1.37, 0.05, 1.63], [7.94, 10.67, 5.48], [8.5, 14.03, 7.26], [8.91, 6.12, 0.99], [2.52, 6.26, 5.64], [13.07, 12.2, 12.65], [11.77, 0.76, 0.63], [2.43, 5.99, 9.51], [11.33, 0.31, 9.67], [1.16, 8.01, 12.57], [2.67, 9.86, 7.58], [13.21, 10.78, 8.61], [10.21, 11.27, 3.07], [3.88, 1.66, 10.95], [1.25, 9.83, 1.43], [11.77, 13.83, 6.04], [5.43, 5.34, 11.57], [12.52, 7.86, 3.77], [7.89, 13.89, 1.19], [7.4, 8.93, 2.12], [6.29, 0.33, 4.52], [4.36, 7.47, 0.43], [9.63, 4.43, 10.86], [6.89, 3.37, 8.63], [0.08, 3.5, 0.79], [3.23, 2.89, 3.56], [0.66, 0.98, 12.4], [5.06, 13.28, 8.05], [6.55, 3.08, 1.47], [11.07, 9.46, 0.01], [12.78, 6.27, 6.98], [9.47, 2.28, 3.29], [10.4, 10.68, 10.68], [4.82, 8.86, 10.73], [12.16, 7.45, 10.19], [7.64, 1.52, 12.03], [12.32, 6.41, 13.42], [5.49, 6.24, 3.53], [2.83, 13.31, 5.13], [2.13, 11.67, 10.66], [0.97, 0.22, 8.23], [5.44, 12.61, 12.32], [4.31, 11.84, 1.73], [6.29, 7.36, 7.69], [3.3, 3.07, 0.07], [13.71, 3.49, 9.58]]}}, "density": {"method": "The volume that VASP's r²SCAN+rVV10 gave after the learned potential's quench.", "known_error": "It was about 4% under the measured density in 32 chalcogenide glasses and films.", "g_per_cm3": 4.94}, "thermal_conductivity": {"method": "Calculated by the harmonic theory of Allen and Feldman, in r²SCAN+rVV10 without spin, by our plane-wave PAW DFT code. That relaxed the cell's atoms again at its volume, to 0.003 eV/Å, and found its force constants by perturbation theory, at 300 eV and Γ. They were interpolated to 4×4×4 wavevectors, with the long-ranged forces of the Born charges. A mode's diffusivity sums its couplings to the others by the heat flux, and we gave that sum's delta function a Gaussian's standard deviation of 0.41 meV, which is four spacings of the lower half of the modes. The modes have Bose–Einstein statistics, and the structure is frozen at every temperature. Anharmonicity, the long free paths of sound waves, any electrons' heat and a film's interfaces are left out.", "known_error": "It usually reads low, and it failed its check on changes. For about 35 chalcogenide glasses and films at room temperature, it gave a median of about 0.75 of the measured value, and 0.6 to 1.15 for eight in ten. Most bulk selenides read about 0.7, as did Ge₂Sb₂Te₅, the best-measured film, while one laboratory's films and two Te-rich glasses mostly read high. It followed the changes among bulk Ge–Ga–Se glasses, but among like tellurides it did worse than assuming none. Other temperatures are unchecked, and many such glasses soften or crystallise below 600 K.", "at_300_k_w_per_m_k": 0.174, "along_x_y_and_z_at_300_k_w_per_m_k": [0.18, 0.188, 0.153], "by_temperature_w_per_m_k": {"100 K": 0.154, "150 K": 0.165, "200 K": 0.17, "250 K": 0.172, "300 K": 0.174, "400 K": 0.175, "500 K": 0.175, "600 K": 0.176}}, "dielectric_response": {"method": "Perturbation theory in r²SCAN+rVV10 by our DFT code, on one shifted k-point, with the ions' part from the harmonic modes at Γ. One soft mode can dominate that part in a cell.", "known_error": "These weren't checked against measurements, and defect levels in a quenched cell's gap can inflate them. In 99 chalcogenide cells the electronic constant was a median 6% above that of a method in VASP, and the static one 9%.", "electronic_dielectric_constant": 8.52, "static_dielectric_constant": 15.7, "mean_born_charges_e": {"As": 1.52, "In": 3.12, "Se": -1.63}}, "run_times": ["r²SCAN+rVV10 relaxation, perturbation theory with a field and Allen–Feldman sums in our DFT code (98 atoms): 882 s on 16 vCPUs (AMD EPYC)."]}